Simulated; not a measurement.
{"formula": "C17H20O", "space_group": "Cc", "property": "spin–orbit splittings at the band edges", "method": {"name": "r²SCAN with spin–orbit coupling", "program": "dft", "known_error": "In our tests on 11 semiconductors with no atom heavier than tellurium, r²SCAN's split-off energies were typically 5% under the measured ones (in Carrier and Wei, arXiv:cond-mat/0403409), while its gaps are usually too narrow, and its spin splittings have had only one test against measurement (Sakano et al., arXiv:1205.3005)."}, "notes": ["The bands, and so the gap, were made self-consistent with spin–orbit coupling, with no atom moved.", "Coordinates of k are in the reciprocal axes of the conventional cell.", "The remaining notes are on the crystal's structure and ground state.", "In a crystal of molecules, the gap in r²SCAN+rVV10 was typically 35 to 45% narrower than by G₀W₀ in our tests."], "structure": {"cell": {"a": 16.682, "b": 10.108, "c": 7.537, "beta": 92.32}, "sites": [["C", "4a", 0, 0.02, 0], ["C", "4a", 0.0147, 0.2752, 0.862], ["C", "4a", 0.0242, 0.3932, 0.7431], ["C", "4a", 0.0686, 0.2165, 0.1767], ["C", "4a", 0.0733, 0.0959, 0.0616], ["C", "4a", 0.0845, 0.2298, 0.9783], ["C", "4a", 0.1332, 0.2412, 0.3179], ["C", "4a", 0.1657, 0.2724, 0.925], ["C", "4a", 0.1939, 0.3983, 0.9715], ["C", "4a", 0.2135, 0.1917, 0.8224], ["C", "4a", 0.2671, 0.4435, 0.915], ["C", "4a", 0.2869, 0.2369, 0.7648], ["C", "4a", 0.3137, 0.3631, 0.8104], ["C", "4a", 0.3667, 0.2413, 0.2805], ["C", "4a", 0.3729, 0.1006, 0.21], ["C", "4a", 0.4434, 0.2857, 0.3705], ["C", "4a", 0.4516, 0.0828, 0.1172], ["H", "4a", 0.0119, 0.0305, 0.3751], ["H", "4a", 0.0086, 0.2472, 0.2097], ["H", "4a", 0.0363, 0.4819, 0.8241], ["H", "4a", 0.0779, 0.3799, 0.6659], ["H", "4a", 0.1178, 0.195, 0.4434], ["H", "4a", 0.1271, 0.0359, 0.0807], ["H", "4a", 0.1423, 0.3468, 0.3432], ["H", "4a", 0.1579, 0.4609, 0.0542], ["H", "4a", 0.1906, 0.2006, 0.2794], ["H", "4a", 0.1928, 0.0927, 0.7879], ["H", "4a", 0.2887, 0.4596, 0.4543], ["H", "4a", 0.3233, 0.1734, 0.6845], ["H", "4a", 0.3194, 0.249, 0.3765], ["H", "4a", 0.3218, 0.0796, 0.1187], ["H", "4a", 0.3496, 0.3101, 0.173], ["H", "4a", 0.3704, 0.3988, 0.7642], ["H", "4a", 0.3703, 0.0303, 0.3201], ["H", "4a", 0.4556, -0.0166, 0.0611], ["H", "4a", 0.4529, 0.1528, 0.0058], ["H", "4a", 0.4824, 0.4457, 0.0964], ["O", "4a", 0.4316, 0.3963, 0.4725]], "relaxed_in": "r²SCAN+rVV10", "starting_structure": "a measured one from the Crystallography Open Database"}, "values": {"r²SCAN_gap_without_the_coupling_eV": 3.61, "r²SCAN_gap_with_the_coupling_eV": 3.61, "valence_top_at": "zone-boundary point k = (1, 0, 0)", "conduction_bottom_at": "near k = (0.25, 0.5, 0.33)", "valence_spin_splitting_meV": 0, "valence_spin_splitting_coefficient_α_eV_Å": "under 0.05", "conduction_spin_splitting_meV": 0}, "ground_state": {"method": "r²SCAN+rVV10", "program": "dft", "energy_above_hull_meV_per_atom": 155, "magnetic_order": "none"}, "notes_on_the_results": {"notes": ["Without the coupling, neither edge is a threefold level that lies clear of the other bands, so no split-off energy is given.", "Spins at the valence edge: the band's two branches lie within 1 meV of each other. Near the zone-boundary point k = (1, 0, 0) they have no splitting that is linear in k, or one with a coefficient under 0.05 eV Å.", "Spins at the conduction edge: the band's two branches lie within 1 meV of each other. The edge lies 0.171 Å⁻¹ from the zone-boundary point k = (0.5, 0.5, −0.5), where time reversal makes them meet, and 6.5 meV lower than the band there. That is more than the splitting, so the edge has been moved by something else, and no linear coefficient describes it."]}, "run_times": {"this_property": ["r²SCAN single point, 2 runs (76 atoms): 12 s (18 k-points) and 33 s (72 k-points) on 16 vCPUs (Intel Xeon).", "r²SCAN single point with band energies, 2 runs (76 atoms, 18 k-points): 47 s (bands at 35 k-points) and 49 s (bands at 43 k-points) on 16 vCPUs (Intel Xeon).", "r²SCAN+SOC single point with band energies (76 atoms, 18 k-points, with a search for the band edges over many further k-points): 2.6 min on 16 vCPUs (Intel Xeon).", "Together these used 79 vCPU-minutes."]}}